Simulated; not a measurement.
{"formula": "NiO2", "space_group": "P-3m1", "property": "quasiparticle band gap", "method": {"name": "G₀W₀ from r²SCAN with the DFT code's correction for the incomplete basis, without phonons or spin–orbit coupling", "program": "The DFT code, with the basis correction from", "known_error": "In our tests on 9 compounds of Fe, Co or Ni, G₀W₀ from r²SCAN with the basis correction and the self-energy's diagonal alone missed 9 measured band gaps by 0.3 eV on average (by 35% in the median) and by 0.4 at worst, and was too wide in 8 and too narrow in 1. Spin–orbit coupling was included in 7 of those tests."}, "notes": ["If the gap lies between d levels of Ni, it is among the least sure in GW, and can change by over 0.5 eV with the functional that GW starts from.", "Coordinates of k are in the reciprocal axes of the conventional cell."], "structure": {"cell": {"a": 2.77, "c": 4.35}, "sites": [["Ni", "1a", 0, 0, 0], ["O", "2d", "1/3", "2/3", 0.2171]], "relaxed_in": "r²SCAN+U+rVV10 (U = 2.4 eV on Ni)", "starting_structure": "a calculated one from the Materials Project"}, "values": {"band_gap_eV": 1.91, "gap_type": "indirect", "valence_top_at": "near k = (0, 0.17, 0.17)", "conduction_bottom_at": "near k = (0, 0.29, 0.32)", "least_direct_gap_eV": 2.06, "least_direct_gap_at": "near k = (0, 0.27, 0.27)", "numerical_error_eV": 0.25, "quasiparticle_weight_at_valence_top": 0.66, "quasiparticle_weight_at_conduction_bottom": 0.67, "gap_between_the_same_states_in_r²SCAN_eV": 1.36, "gap_between_the_same_states_with_bare_exchange_eV": null}, "ground_state": {"method": "r²SCAN+U+rVV10", "program": "dft", "energy_above_hull_meV_per_atom": 156, "band_gap_eV": 1.49, "magnetic_order": "none"}, "notes_on_the_results": {"notes": ["G₀W₀ starts from r²SCAN without the U or rVV10, whose gap on this structure is 1.29 eV.", "On 576 k-points, with the screening and the empty bands cut off at 100 eV, G₀W₀'s gap is an unconverged 2.13 eV between the final edge states. Extrapolating the mesh, from 288 and 576 points, changes that by 0.00 eV. The DFT code's own correction for the incomplete basis, taken from two further runs on that finer mesh, one without it and one with it and with the program's own choice of bands and screening cutoff, changes it by −0.22 eV. An edge lies between the mesh's points, where the correction is interpolated. The numerical error is about ±0.25 eV, mostly from the basis. The basis's share of that error isn't measured for this crystal, but is taken as 40% of the correction, and at least 0.25 eV.", "An edge lies at a k-point that only the coarser mesh has, so the gap with bare exchange isn't given.", "The compact d levels of Ni converge very slowly with the basis in GW, so where they form a band edge, the gap rests on the DFT code's correction for that basis, and may be off by a few tenths of an eV.", "As is usual, this G₀W₀ takes only the self-energy's diagonal, and linearises the quasiparticle equation. The weights Z are from the runs without the basis correction.", "The DFT code gives the quasiparticle levels and their correction for the basis, and our own scripts extrapolate them in k-points and interpolate them onto a denser mesh of k-points."]}, "run_times": {"this_property": ["G₀W₀@r²SCAN quasiparticle energies with their ground state, 2 runs (3 atoms, 81 bands, 100 eV screening cutoff): 12 s (288 k-points) and 28 s (576 k-points) on 4 vCPUs (AMD EPYC).", "r²SCAN+U+rVV10 single point with band energies (3 atoms, 1,521 k-points, bands at 87 k-points): 7 s on 4 vCPUs (AMD EPYC).", "G₀W₀@r²SCAN quasiparticle energies without the basis correction, with their ground state (3 atoms, 576 k-points, 81 bands, 100 eV screening cutoff): 84 s on 4 vCPUs (Intel Xeon).", "G₀W₀@r²SCAN quasiparticle energies with the basis correction, with their ground state (3 atoms, 576 k-points, 69 bands, 100 eV screening cutoff): 58 s on 4 vCPUs (Intel Xeon).", "Together these used 13 vCPU-minutes."]}}